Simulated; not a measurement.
{"formula": "ScGa3N4", "space_group": "Cm", "property": "point defect", "of": {"defect": "Mg on Sc's site"}, "method": {"name": "DD-RSH-CAM supercell at one k-point, with the atoms relaxed from where r²SCAN left them after a search in PBEsol, and corrected for its size, with r²SCAN's changes of energy in a larger supercell of 144 atoms", "program": "VASP 6.6.1, with our DFT code for the band gap and the permittivities, and pydefect 0.10.1 for the correction", "known_error": "Four deep acceptors' levels were 0.4 to 1.2 eV deeper than measured; those tests had no larger supercell and no relaxation in the hybrid."}, "notes": ["Charges from +3 to −1 were calculated, in a supercell of 72 atoms whose images lie 9.8 Å apart. There, at one mean-value k-point, away from Γ, VASP relaxed 26 defect structures with PBEsol, and then, with r²SCAN, the best at each charge that the defect held. A relaxation stops, often at its first step in the second functional, once it is predicted to gain under 4 meV more in the first or 8 meV in the second, and that gain is counted. One that runs out of steps may have up to 50 meV left. The size correction (after Kumagai and Oba) uses a static permittivity of 10.5 to 11.8 by axis.", "Each charge's spin was chosen in PBEsol, at a k-point that splits degenerate levels, so a higher one may be the true one. Only the nearest neighbours are listed, so longer bonds may be left out.", "The remaining notes are on the crystal's structure and ground state.", "The gap in r²SCAN is typically 20 to 30% too narrow, by our tests."], "caution": "Some of these results are doubtful; see the notes after them.", "structure": {"cell": {"a": 11.922, "b": 3.263, "c": 5.664, "beta": 118.33}, "sites": [["Sc", "2a", 0, 0, 0], ["Ga", "2a", 0.2433, 0, 0.9038], ["Ga", "2a", 0.4974, 0, 0.4916], ["Ga", "2a", 0.7493, 0, 0.4161], ["N", "2a", 0.057, 0, 0.7067], ["N", "2a", 0.3067, 0, 0.3015], ["N", "2a", 0.5645, 0, 0.242], ["N", "2a", 0.8014, 0, 0.8011]], "relaxed_in": "r²SCAN", "starting_structure": "an ordered model of a disordered alloy, made by putting other elements into a structure from the Materials Project or the Crystallography Open Database and relaxing it with the learned potential PET-OMat"}, "values": {"host_band_gap_eV": 3.74, "stable_charges": [3, 0, -1], "further_charges_may_be_stable": true, "transition_levels": [{"charges": "+3/0", "above_valence_band_eV": 0.62, "below_conduction_band_eV": 3.12}, {"charges": "0/-1", "above_valence_band_eV": 0.98, "below_conduction_band_eV": 2.77}], "capture_of_a_carrier": {"charge_before": 0, "captures": "electron", "zero_phonon_line_eV": 2.77, "relaxation_energy_eV": 0.64, "mean_phonon_energy_meV": 62, "huang_rhys_factor": 10.3, "classical_barrier_to_nonradiative_capture_eV": 1.76, "emission_peak_if_radiative_eV": 2.13, "emission_width_at_300_K_eV": 0.52}}, "ground_state": {"method": "r²SCAN", "program": "our DFT code", "energy_above_hull_meV_per_atom": 135, "magnetic_order": "none"}, "notes_on_the_results": {"notes": ["VASP then relaxed the perfect cell and six of the defect's structures in DD-RSH-CAM, on the same lattice. The perfect cell's atoms moved by up to 0.01 Å, which gained 0.02 eV, and the defect's structures were given the same moves beforehand. The valence-band top is the perfect cell's highest level, moved by r²SCAN's step from its k-point to the true top, and the gap of 3.7 eV is DD-RSH-CAM's by our DFT code. DD-RSH-CAM's share of exact exchange falls from 100% at short range to 17% at long range, which is the inverse of the crystal's electronic permittivity, and is half way between at 0.3 Å.", "With r²SCAN, VASP also relaxed the states that are stable or nearly so in a larger supercell, of 144 atoms whose images lie 12.4 Å apart, and corrected them likewise. That changed their energies by −0.04 eV at 0 and 0.00 eV at −1. DD-RSH-CAM wasn't run in that cell, and its energies at those charges are given the same changes.", "As the Fermi level rises through the gap, the defect's charge goes from +3 to 0, then −1. (+3/0) lies 0.62 eV above the valence-band top and 3.12 eV below the conduction-band bottom. It takes more than one electron at once (negative U), and there the charge +2 lies 0.63 eV higher and +1 lies 0.77 eV higher. (0/−1) lies 0.98 eV above the valence-band top and 2.77 eV below the conduction-band bottom.", "Counting from the valence-band top, the study from r²SCAN's energies, in HSE06's gap of 3.4 eV, has (0/−1) at 0.77 eV. That puts (0/−1) 2.62 eV below HSE06's conduction-band bottom. That study's energy at a charge of 0 isn't plain r²SCAN's, whose self-interaction tends to spread a carrier. The trapped hole's energy is taken from its orbital, as calculated in the same structure without that carrier.", "At a charge of −1, it has 4 N at 2.02 to 2.06 Å, where Sc had 4 N at 2.03 to 2.08 Å. At a charge of 0, with one unpaired electron and 76% of the atoms' spin on two N, it has 4 N at 2.00 to 2.06 Å, where Sc had 4 N at 2.03 to 2.08 Å. At a charge of +3, with two unpaired electrons and 76% of the atoms' spin on two N, it has 4 N at 1.91 to 2.13 Å, where Sc had 4 N at 2.03 to 2.08 Å, and lies 0.4 Å off the site, and 2 N atoms have moved 1.0 to 1.3 Å off their sites.", "At a charge of +1 it can rearrange, but the best such structure that was found misses being stable by 0.77 eV where it comes nearest: it has 4 N at 1.95 to 2.00 Å, where Sc had 4 N at 2.03 to 2.08 Å, and lies 0.4 Å off the site, and 2 N atoms have moved 0.8 Å off their sites.", "The defect's own relaxation in DD-RSH-CAM gained 0.03 eV at +3, 0.05 eV at +2, 0.02 eV at +1, 0.21 eV at 0 and 0.00 eV at −1. With self-interaction taken out, the study in r²SCAN traps a hole 0.77 eV from the valence-band top, at a charge of 0. Methods can differ by half an eV or more on such a carrier, even on one structure.", "At a charge of 0 the defect can capture an electron from the conduction-band bottom, which frees 2.77 eV. The atoms then move, by 1.7 amu^½ Å in mass-weighted distance, and give 0.64 eV to phonons, so the emission peaks at 2.13 eV. Of that relaxation, 0.16 eV is the correction for the cell's size, mostly for the ions' polarisation beyond it. The motion and its forces are only those within the cell. By the forces that set off that motion, the phonons' mean energy is 62 meV, and so the Huang–Rhys factor is 10. That makes the band 0.47 eV wide at half its height in the cold, and 0.52 eV at 300 K. The two states' parabolas cross 1.8 eV up, which is the classical barrier to capture without light. Any error in DD-RSH-CAM's gap passes into these energies. Stiff modes rule the phonons' mean energy, so the Huang–Rhys factor is a lower bound. This hybrid's light wasn't checked against measurement.", "No starting structure put a second hole into the first one's distortion, so a state with two may lie lower than any here, which would deepen its level or add one."]}, "run_times": {"this_property": ["Our DFT code, r²SCAN DFPT permittivity and Born charges with their ground state (8 atoms, 160 k-points, further k-points of its own for the field's response): 51 s on 4 vCPUs (Intel Xeon 6975P-C).", "Our DFT code, RPA@r²SCAN dielectric matrix at one q-point with its ground state (8 atoms, 6 k-points, 870 empty bands, 150 eV screening cutoff): 11 s on 4 vCPUs (AMD EPYC).", "Our DFT code, DD-RSH-CAM single point (8 atoms, 108 k-points): 21 s on 16 vCPUs (AMD EPYC).", "Our DFT code, DD-RSH-CAM's screened stand-in single point with band energies (8 atoms, 108 k-points, bands at 4 k-points): 59 s on 16 vCPUs (AMD EPYC).", "Our DFT code, r²SCAN single point (8 atoms, 96 k-points): 5 s on 4 vCPUs (Intel Xeon 6975P-C).", "Our DFT code, HSE06 single point with band energies (8 atoms, 108 k-points, bands at 4 k-points): 42 s on 16 vCPUs (AMD EPYC).", "Our DFT code, r²SCAN single point with band energies (8 atoms, 225 k-points, bands at 4 k-points): 8 s on 4 vCPUs (AMD EPYC 9R45).", "Our DFT code, r²SCAN DFPT Γ-point phonons, permittivity and Born charges with their ground state (8 atoms, 160 k-points, further k-points of its own for the field's response): 17 s on 16 vCPUs (AMD EPYC).", "pydefect, finite-size charge corrections, 42 runs: 2 to 4 s each on 4 vCPUs, summing to 1.7 min.", "Its runs, timed or not, include those on the perfect crystal, and the semilocal search for the defect's structures."]}}